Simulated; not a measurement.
{"formula": "Cs2AgInF6", "space_group": "Fm-3m", "property": "relaxed structure and formation energy", "method": {"name": "r²SCAN", "program": "dft", "known_error": "On oxides and halides in our tests, it missed measured formation enthalpies by 0.07 eV per atom and volumes by 1% on average. Its competing phases and elements may have used any of our builds. Put on one zero, their energies agreed within 0.13 meV per atom in nine of ten, but about one magnetic run in fifty ended in another state."}, "notes": ["A learned potential took the relaxation's first steps, and DFT finished it. No distortion of lower symmetry was looked for, except any that an order of spins or orbitals brings, so the crystal may be unstable against one.", "The hull is built from a list of measured and predicted phases of these elements, in the same method. Most of those were relaxed by a learned potential and then loosely by DFT, which in a few left the potential's cell as it was.", "In our tests the cohesive energies of 22 transition metals missed by 0.4 eV per atom on average, and a compound carries its elements' errors in proportion.", "The formation energy is relative to bcc Cs, fcc Ag, tetragonal In and F₂ molecules.", "Our list of phases has no other structure of this formula, so none was compared.", "The relaxed crystal is itself among the listed phases, one from the Materials Project.", "r²SCAN puts Cu's and Ag's filled d levels too high, so such a compound's gap is typically 1 to 2 eV too narrow, and can close."], "values": {"formation_energy_eV_per_atom": -2.641, "energy_above_hull_meV_per_atom": 0, "cohesive_energy_eV_per_atom": 3.83, "band_gap_eV": 2.75, "gap_is_direct": true, "least_direct_gap_eV": 2.75, "density_g_per_cm3": 5.39, "volume_Å3_per_atom": 18.56, "magnetic_order": "none", "dimensions_of_bonding": 3, "is_polar": false, "nearest_neighbours_Å": {"In–F": 2.09, "Ag–F": 2.44, "Cs–F": 3.21}, "neighbours": {"Cs": "12 F at 3.21 Å [CsF₁₂ cuboctahedron]", "Ag": "6 F at 2.44 Å [AgF₆ octahedron]", "In": "6 F at 2.09 Å [InF₆ octahedron]", "F": "1 In at 2.09 Å, 1 Ag at 2.44 Å (In–F–Ag 180°) and 4 Cs at 3.21 Å"}, "shortest_distances_of_other_pairs_Å": {"Cs–Ag": 3.92, "Cs–In": 3.92}, "lowest_mixture_of_other_formulas": [{"formula": "Cs2InF5", "space_group": "Pnma", "share_of_atoms": 0.8, "formation_energy_eV_per_atom": -2.984, "structure_is_by_analogy": true}, {"formula": "AgF", "space_group": "P6_3/mmc", "share_of_atoms": 0.2, "formation_energy_eV_per_atom": -1.159, "structure_is_from": "our own calculations"}], "energy_above_that_mixture_meV_per_atom": -22}, "structure": {"cell": {"a": 9.055}, "sites": [["Cs", "8c", 0.25, 0.25, 0.25], ["Ag", "4a", 0, 0, 0], ["In", "4b", 0.5, 0.5, 0.5], ["F", "24e", 0.2696, 0, 0]], "relaxed_in": "r²SCAN", "before_relaxation": {"source": "a calculated one from the Materials Project", "space_group": "Fm-3m", "cell": {"a": 9.25}, "sites": [["Cs", "8c", 0.25, 0.25, 0.25], ["Ag", "4a", 0, 0, 0], ["In", "4b", 0.5, 0.5, 0.5], ["F", "24e", 0.2707, 0, 0]]}}, "notes_on_the_results": {"notes": ["Through its 6 F, Ag shares corners with 6 In. Through its 6 F, In shares corners with 6 Ag. That count leaves out Cs.", "The AgF in the mixture lies 20 meV per atom below a measured form, which is in space group Fm-3m (COD 9008598).", "No moments survive from a start with parallel spins.", "The band gap is direct, at Γ. The valence bands are as high at X, to within 0.01 eV."]}, "run_times": {"relaxation_and_ground_state": ["r²SCAN single point, 2 runs (10 atoms): 5 s (6×6×6 k-mesh) and 7 s (4×4×4 k-mesh, spin-polarised) on 4 vCPUs.", "r²SCAN relaxation (10 atoms, 4×4×4 k-mesh, 4 steps): 8 s on 4 vCPUs (Intel Xeon).", "r²SCAN single point with band energies, 2 runs (10 atoms, 4×4×4 k-mesh): 7 s (bands at 32 k-points) and 7 s (bands at 11 k-points) on 4 vCPUs (AMD EPYC).", "Together these used 2.3 vCPU-minutes."]}}